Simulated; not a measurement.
{"formula": "AgInSe2", "space_group": "I-42d", "property": "relaxed structure and ground state", "method": {"name": "LDA", "program": "dft", "in_general": "The crystal is relaxed with density functional theory in a plane-wave PAW code, using LDA, the local density approximation, with spin. DFT starts from a learned potential's guess (PET-MAD or PET-OMat) where that lies near the starting structure, and from the starting structure too where the guess goes far. A few collinear magnetic orders are tried wherever a moment survives, and the relaxation keeps the starting symmetry unless such an order lowers it. All this is at 0 K, for perfectly ordered crystals, without zero-point energy, spin–orbit coupling, a Hubbard U or long-range dispersion forces.", "caveats": ["Its PAW files were made for PBE, and in tests two programs' LDA formation energies typically differed by 0.01 eV per atom, and by 0.02 in oxides."]}, "values": {"volume_Å3_per_atom": 26.35, "density_g_per_cm3": 6.0, "formation_energy_eV_per_atom": -0.351, "band_gap_eV": 0.0, "magnetic_order": "none"}, "structure": {"cell": {"a": 5.986, "c": 11.766}, "sites": [["Ag", "4a", 0, 0, 0], ["In", "4b", 0, 0, 0.5], ["Se", "8d", 0.2477, 0.25, 0.125]], "relaxed_in": "LDA", "starting_structure": "a measured one from the Crystallography Open Database", "before_relaxation": {"space_group": "I-42d", "cell": {"a": 6.104, "c": 11.712}, "sites": [["Ag", "4a", 0, 0, 0], ["In", "4b", 0, 0, 0.5], ["Se", "8d", 0.2585, 0.25, 0.125]]}}, "measured": ["Measured at an unlisted temperature: a = 6.104 Å and c = 11.712 Å (Japanese Journal of Applied Physics 19, 85, 1980; COD 1509409). The relaxed volume is 3.4% smaller. In the measured cell, the relaxed fractional coordinates put every atom within 0.07 Å of its measured place."], "notes_on_the_results": {"notes": ["Relaxed AgInSe₂: space group I-42d, 8 atoms in the primitive cell, 26.35 Å³ per atom, 6.00 g/cm³", "Neighbours: Ag has 4 Se at 2.57 Å [AgSe₄ tetrahedron]. In has 4 Se at 2.59 Å [InSe₄ tetrahedron]. Se has 2 Ag at 2.57 Å and 2 In at 2.59 Å.", "Formation energy: −0.351 eV per atom, from fcc Ag (space group Fm-3m), tetragonal In (space group I4/mmm) and trigonal Se (space group P3_121).", "Magnetism: no moments survive from a start with parallel spins.", "Band gap (LDA): none, or under 0.05 eV, as the valence and conduction bands touch or nearly do. They are at most 0.01 eV apart, and the search goes no further. The density of states at the Fermi level, averaged over about 0.1 eV, is under 0.02 per eV per atom."]}, "run_times": {"this_calculation": ["LDA single point, 5 runs (8 atoms): from 4 s (75 k-points, light settings) to 17 s (256 k-points) on 4 vCPUs (Intel Xeon), summing to 56 s.", "LDA relaxation (8 atoms, 5×5×5 k-mesh, 6 steps): 54 s on 4 vCPUs (Intel Xeon).", "LDA single point with band energies, 4 runs (8 atoms, 147 k-points): from 13 s (bands at 14 k-points) to 28 s (bands at 70 k-points) on 4 vCPUs (Intel Xeon), summing to 79 s.", "LDA single point with band energies (8 atoms, 147 k-points, bands at 302 k-points): 14 s on 16 vCPUs (AMD EPYC).", "Together these used 16 vCPU-minutes."]}}